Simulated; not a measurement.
{"formula": "KTbMo2O8", "space_group": "Pbcn", "property": "effective masses", "method": {"name": "r²SCAN without spin–orbit coupling or phonons, as the bare bands' conductivity masses, averaged over each edge's carriers at 300 K", "program": "Our DFT code and BoltzTraP2 26.3.1"}, "notes": ["A carrier's mass is the harmonic mean over directions.", "The distance to the next band is the least at one k-point, among the states within 0.1 eV of the edge.", "Real 4f levels, which are left out, can lie within the gap, and then take the place of a band edge.", "Values are capped at 50 mₑ. A heavier mass is only rough, and the interpolation's noise can make it far too light.", "The remaining notes are on the crystal's structure and ground state.", "Tb is calculated as trivalent, with its 4f electrons held in the core, so their moment and levels are left out. Its PAW file is pslibrary's, regenerated with an added f projector that was set by agreement with VASP.", "Tb's filled 4f level can really lie above the anions' bands, and narrow the gap greatly.", "The gap in r²SCAN is usually too narrow, unless a real 4f level lies inside it."], "caution": "Some of these results are doubtful; see the notes after them.", "values": {"electron_mass_mₑ": 3.6, "electron_masses_by_direction_mₑ": {"along c": 2.4, "along a": 3.0, "along b": 14}, "electron_density_of_states_mass_mₑ": 3.5, "effective_density_of_conduction_states_at_300_K_per_cm3": 1.6e+20, "conduction_bottom_at": "Γ", "distance_to_the_next_conduction_band_eV": 0.0, "hole_mass_mₑ": 3.8, "hole_masses_by_direction_mₑ": {"along c": 2.1, "along a": 3.2, "along b": "over 50"}, "hole_density_of_states_mass_mₑ": 7.6, "effective_density_of_valence_states_at_300_K_per_cm3": 5.3e+20, "valence_top_at": "Γ", "distance_to_the_next_valence_band_eV": 0.0}, "structure": {"cell": {"a": 5.081, "b": 18.442, "c": 7.965}, "sites": [["K", "4c", 0, 0.227, 0.25], ["Tb", "4c", 0, 0.9953, 0.25], ["Mo", "8d", 0.02, 0.3986, 0.512], ["O", "8d", 0.1078, 0.3122, 0.9816], ["O", "8d", 0.2298, 0.4013, 0.3353], ["O", "8d", 0.24, 0.4065, 0.6862], ["O", "8d", 0.2497, 0.465, 0.0028]], "relaxed_in": "r²SCAN", "starting_structure": "a measured one from the Crystallography Open Database"}, "ground_state": {"method": "r²SCAN", "program": "our DFT code", "energy_above_hull_meV_per_atom": 0, "magnetic_order_without_4f_moments": "none"}, "notes_on_the_results": {"notes": ["Holes, whose edge lies at Γ: 2.09 mₑ along c, 3.21 along a and 450 along b, with a harmonic mean of 3.79. Their density-of-states mass, with all bands and valleys, is 7.64 mₑ. At the edge's own wavevector, the next band lies 0.01 eV lower. Among the states within 0.1 eV of the edge, that vertical distance falls to zero."], "on_the_method": {"known_error": "We have no test on bands as narrow as its electrons' and holes', whose masses depend strongly on the functional, and whose real carriers often hop as small polarons."}}, "run_times": {"this_property": ["Our DFT code, r²SCAN single point with band energies, 5 runs (48 atoms, 12 k-points): from 17 s (bands at 24 k-points) to 2.5 min (bands at 320 k-points) on 16 vCPUs (AMD EPYC), summing to 6.8 min.", "BoltzTraP2, band interpolation and Boltzmann transport (48 atoms, 26 bands, 324 irreducible k-points): 6 s on 4 vCPUs (AMD EPYC).", "Together these used 1.8 vCPU-hours."]}}